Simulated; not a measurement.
{"formula": "NiPdNpO6", "space_group": "P-31c", "property": "refractive index and optical absorption", "method": {"name": "r²SCAN+U by independent particles, moved to HSE06's gap, without excitons, local fields, phonons or spin–orbit coupling", "program": "dft", "known_error": "We have no test on magnets, and in our tests on 54 other crystals with direct gaps over 1.2 eV, it missed the refractive index measured below the gap by 3% on average."}, "notes": ["In a magnet one shift for all transitions is crude, and those within an ion's own shell, which colour many such crystals, are missing. With Np, spin–orbit coupling could lower the edge by anything from almost nothing to about 1.2 eV, and no value from this spectrum is corrected for that. If p, d or f levels of Np form a band edge, spin–orbit coupling mixes them, which can brighten a weak or forbidden transition, though not one that parity forbids. r²SCAN+U misplaces the f levels of Np, so the transitions from or to them are unreliable.", "Spin–orbit coupling, which is left out, splits a partly filled f shell, and may change the gap and this spectrum markedly.", "The onsets share the error of HSE06's gap. We have no test on such magnets, and in our tests on four magnetic dioxides of actinides HSE06 missed the measured gap by 0.3 eV on average.", "The remaining notes are on the crystal's structure and ground state.", "A partly filled 5f shell has several states in r²SCAN, and a calculation can end in one that is up to 0.1 eV per atom above the lowest, with another gap and another ranking of the magnetic orders.", "The ground state's moments on neptunium are the spins alone, without the orbital moments that spin–orbit coupling brings. The real moments on neptunium, and their order, may be quite different, or they may vanish.", "r²SCAN puts the filled 5f levels of neptunium too high and the empty ones too low, so the real gap may be much wider than r²SCAN's, as it was by 1.5 to 2 eV in our tests of three dioxides.", "r²SCAN+U can choose the wrong magnetic order, or give one to a crystal that really has none."], "values": {"refractive_index_at_long_wavelengths": 2.66, "electronic_permittivity": 7.09, "refractive_index_at_589_nm": 2.91, "refractive_index_at_589_nm_by_polarisation": {"across c": 3.04, "along c": 2.65}, "birefringence_at_long_wavelengths": 0.311, "birefringence_at_589_nm": 0.384, "abbe_number": null, "onset_of_direct_absorption_at_1_per_μm_eV": 2.53, "onset_above_band_gap_eV": 0.0, "onset_of_direct_absorption_at_10_per_μm_eV": 3.1, "direct_absorption_at_589_nm_per_μm": 0, "efficiency_of_an_ideal_solar_cell_0.5_μm_thick_by_direct_absorption_percent": 11.9}, "structure": {"cell": {"a": 5.176, "c": 8.959}, "sites": [["Ni", "2b", 0, 0, 0], ["Pd", "2c", "1/3", "2/3", 0.25], ["Np", "2d", "2/3", "1/3", 0.25], ["O", "12i", 0.0081, 0.3403, 0.1275]], "relaxed_in": "r²SCAN+U (U = 2.4 eV on Ni)", "starting_structure": "a calculated one from the Alexandria database"}, "ground_state": {"method": "r²SCAN+U", "program": "dft", "energy_above_hull_meV_per_atom": 55, "magnetic_order": "ferromagnetic"}, "notes_on_the_results": {"notes": ["Every transition is moved up by 1.10 eV, which makes the least direct gap 2.53 eV, as in HSE06. That is also its band gap.", "The transition across r²SCAN+U's least direct gap, at Γ, is weak: its Kane energy 2|p|²/m is 0.45 eV, as a mean over polarisations (0.42 across c and 0.51 along c). Several states lie at each end, and the Kane energy is summed over those at one end. The first transition at that point whose mean Kane energy is 1 eV or more lies 1.30 eV higher.", "Up to 10 eV, the mean ε₂, smoothed by 0.1 eV, has peaks of 9.8 at 4.5 eV, 9.4 at 5.0 eV and 8.9 at 6.0 eV.", "The mean index rises by 0.4179 from 656 to 486 nm, for an Abbe number of 4.6, which doesn't count, since the crystal absorbs at or near those wavelengths.", "Sunlight (AM1.5G) offers 5.9 mA/cm² above the band gap of 2.53 eV, of which a film 500 nm thick on a mirror, with no reflection at its front, absorbs 5.8. With only the radiative loss of a perfect absorber with that gap, a film's efficiency would be 11.9%."]}, "run_times": {"this_property": ["HSE06 single point with band energies, 2 runs (18 atoms, 48 k-points, bands at 3 k-points, spin-polarised): 81 s to 3.0 min each on 16 vCPUs.", "PBEsol+U single point, 6 runs (18 atoms, 18 k-points, spin-polarised): 15 s to 3.3 min each on 4 vCPUs (Intel Xeon), summing to 8.3 min.", "PBEsol+U search for the lowest filling of the orbitals (18 atoms, 18 k-points, spin-polarised, light settings): 3.6 min on 4 vCPUs (Intel Xeon).", "r²SCAN+U single point with independent-particle optics, 2 runs (18 atoms, 245 k-points, spin-polarised): 25 s (1 k-point for the optics, 67 empty bands) and 11 min (93 empty bands, k·p interpolation between the k-points) on 16 vCPUs.", "Together these used 5.0 vCPU-hours."]}}